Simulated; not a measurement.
{"formula": "RaV2(P2O7)2", "space_group": "P-1", "property": "Bader charges", "method": {"name": "r²SCAN+U (U = 1 eV on V), with Bader's analysis of the density", "program": "our DFT code", "known_error": "In our tests on over 100 crystals, our DFT code's and VASP's mean charges of an element differed by 0.01 e in the median, and by about 0.3 e at most, in perchlorates, where our DFT code's match a calculation with all the electrons."}, "notes": ["Sites are numbered by element in the order of the structure's list, and are given only where an element's atoms differ by 0.05 e or more.", "A Bader charge is not an oxidation state: in a salt it's usually smaller, and in an alloy it also counts how the atoms share the space.", "Our own script averages the atoms' charges, and gives any maximum of the density on a bond between two like atoms of a non-metal or metalloid to those atoms.", "The values leave out spin–orbit coupling.", "The remaining notes are on the crystal's structure and ground state.", "Nearly all the compounds of Ra from which the hull is built are copies of like elements' compounds, so a missing competing phase is likelier than usual.", "In our tests on oxides, the gap in r²SCAN with a U missed measured ones by 0.5 eV on average, and was about as often too wide as too narrow.", "r²SCAN+U can choose the wrong magnetic order, or give one to a crystal that really has none."], "caution": "The crystal's structure or ground state is in some doubt; see the notes after the results.", "structure": {"cell": {"a": 6.192, "b": 6.347, "c": 7.982, "alpha": 96.72, "beta": 100.91, "gamma": 105.45}, "sites": [["Ra", "1a", 0, 0, 0], ["V", "2i", 0.3793, 0.6919, 0.2319], ["P", "2i", 0.1863, 0.4719, 0.8102], ["P", "2i", 0.4844, 0.2456, 0.3346], ["O", "2i", 0.0612, 0.6694, 0.2584], ["O", "2i", 0.2233, 0.6429, 0.9709], ["O", "2i", 0.2579, 0.6065, 0.6622], ["O", "2i", 0.3188, 0.3609, 0.2454], ["O", "2i", 0.334, 0.3144, 0.8397], ["O", "2i", 0.4365, 0.021, 0.2215], ["O", "2i", 0.4796, 0.2344, 0.5208]], "relaxed_in": "r²SCAN+U (U = 1 eV on V)", "starting_structure": "a guess, made by putting other elements into another crystal's structure, with its cell estimated from like compounds, by learned potentials and a fit to DFT's volumes"}, "values": {"mean_charges_e": {"Ra": 1.75, "V": 2.08, "P": 3.88, "O": -1.53}, "charges_of_unlike_sites_e": {"O1": -1.51, "O2": -1.54, "O3": -1.6, "O4": -1.54, "O5": -1.51, "O6": -1.53, "O7": -1.5}, "mean_basin_volumes_Å3": {"Ra": 29.0, "V": 7.9, "P": 2.8, "O": 15.5}}, "ground_state": {"method": "r²SCAN+U", "program": "our DFT code", "energy_above_hull_meV_per_atom": 0, "magnetic_order": "ferromagnetic", "kind_of_order_is_decided_in_this_method": false}, "notes_on_the_results": {"notes": ["The basins leave out 6% of the cell, where the density is under 0.001 electrons per bohr³.", "The remaining notes are on the crystal's structure and ground state.", "The magnetic order is undecided, since the lowest states are too close to rank with confidence.", "The gap depends on the order: in r²SCAN+U and on the same k-points, another state, with opposed spins and no net moment, has a gap that is 0.18 eV wider."]}, "run_times": {"this_property": ["Our DFT code, r²SCAN+U single point with Bader charges (21 atoms, 144 k-points, spin-polarised): 99 s on 16 vCPUs (Intel Xeon)."]}}